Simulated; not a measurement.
{"formula": "Y2MgCoC", "space_group": "P4/mmm", "property": "relaxed structure and formation energy", "method": {"name": "r²SCAN", "program": "dft", "known_error": "On magnetic metals in our tests, it missed measured formation enthalpies by 0.08 eV per atom and volumes by 2% on average. Its competing phases and elements may have used any of our builds. Put on one zero, their energies agreed within 0.13 meV per atom in nine of ten, but about one magnetic run in fifty ended in another state."}, "notes": ["A learned potential took the relaxation's first steps, and DFT finished it. No distortion of lower symmetry was looked for, except any that an order of spins or orbitals brings, so the crystal may be unstable against one.", "The hull is built from a list of measured and predicted phases of these elements, in the same method. Most of those were relaxed by a learned potential and then loosely by DFT, which in a few left the potential's cell as it was.", "In our tests the cohesive energies of 22 transition metals missed by 0.4 eV per atom on average, and a compound carries its elements' errors in proportion.", "The states at the Fermi level are averaged over about 0.1 eV.", "Our list of phases has no other structure of this formula, so none was compared.", "r²SCAN puts the magnetic metals Cr, Fe and Co too low in energy beside many of their compounds, so one that has been made can seem unstable, most of all where that element is among its competing phases. In our tests, the formation energies of CoSb, Co₂P, Zr₂Co, HfCo₂, FeGe, FeSi and Cr₃Si lay about 0.1 to 0.2 eV per atom above measured ones, but those of Pt's alloys with Cr or Fe (CrPt₃, FePt, FePt₃ and Fe₃Pt) lay about as far below.", "r²SCAN can give a metal moments that are too large, or that the real one lacks, and can choose the wrong order."], "values": {"formation_energy_eV_per_atom": -0.217, "energy_above_hull_meV_per_atom": 65, "cohesive_energy_eV_per_atom": 4.68, "band_gap_eV": 0.0, "states_at_fermi_level_per_eV_per_atom": 0.55, "unenhanced_sommerfeld_coefficient_mJ_per_K2_per_mol_of_atoms": 1.29, "density_g_per_cm3": 4.75, "volume_Å3_per_atom": 19.1, "magnetic_order": "antiferromagnetic", "kind_of_order_is_decided_in_this_method": true, "net_moment_μB_per_formula_unit": 0.0, "dimensions_of_bonding": 3, "is_polar": false, "nearest_neighbours_Å": {"Co–C": 1.84, "Y–C": 2.54, "Y–Mg": 3.14}, "neighbours": {"Y": "2 C at 2.54 Å (180° apart), 4 Mg at 3.14 Å, 4 Co at 3.14 Å and 6 Y (4 at 3.60 and 2 at 3.69 Å)", "Mg": "8 Y at 3.14 Å, 4 Co at 3.60 Å and 2 Mg at 3.69 Å", "Co": "2 C at 1.84 Å (180° apart) and 8 Y at 3.14 Å", "C": "2 Co at 1.84 Å (180° apart) and 4 Y at 2.54 Å [CCo₂Y₄ octahedron]"}, "shortest_distances_of_other_pairs_Å": {"Co–Co": 3.69}, "lowest_mixture_of_other_formulas": [{"formula": "Y2C", "space_group": "R-3m", "share_of_atoms": 0.334, "formation_energy_eV_per_atom": -0.418, "structure_is_from": "the Materials Project"}, {"formula": "Y6Mg23C", "space_group": "Fm-3m", "share_of_atoms": 0.261, "formation_energy_eV_per_atom": -0.118, "structure_is_by_analogy": true}, {"formula": "YCoC", "space_group": "P4_2/mmc", "share_of_atoms": 0.239, "formation_energy_eV_per_atom": -0.37, "structure_is_from": "the Materials Project"}, {"formula": "Y3Co8", "space_group": "Im-3m", "share_of_atoms": 0.165, "formation_energy_eV_per_atom": -0.14, "structure_is_by_analogy": true}], "energy_above_that_mixture_meV_per_atom": 65}, "structure": {"cell": {"a": 5.089, "c": 3.687}, "sites": [["Y", "2e", 0, 0.5, 0.5], ["Mg", "1a", 0, 0, 0], ["Co", "1c", 0.5, 0.5, 0], ["C", "1d", 0.5, 0.5, 0.5]], "relaxed_in": "r²SCAN", "before_relaxation": {"source": "a calculated one from the Alexandria database", "space_group": "P4/mmm", "cell": {"a": 5.084, "c": 3.684}, "sites": [["Y", "2e", 0, 0.5, 0.5], ["Mg", "1a", 0, 0, 0], ["Co", "1c", 0.5, 0.5, 0], ["C", "1d", 0.5, 0.5, 0.5]]}}, "notes_on_the_results": {"notes": ["The formation energy is relative to hcp Y (ferromagnetic in r²SCAN, unlike the real metal; the moments lower that metal by about 40 meV per Y atom), hcp Mg, ferromagnetic fcc Co (lower in r²SCAN than its usual form) and graphite."]}, "run_times": {"relaxation_and_ground_state": ["The learned potential PET-OMat, first guess at the structure, which DFT may not use (5 atoms): 10 s on 4 vCPUs (AMD EPYC).", "r²SCAN single point, 13 runs: from 7 s (5 atoms, 96 k-points, spin-polarised) to 31 s (10 atoms, 224 k-points, spin-polarised, light settings) on 4 vCPUs (AMD EPYC), summing to 4.0 min.", "r²SCAN single point, 2 runs (spin-polarised): 11 s (10 atoms, 490 k-points) and 17 s (20 atoms, 128 k-points, light settings) on 16 vCPUs (AMD EPYC).", "r²SCAN relaxation, 2 runs (5 atoms, 384 k-points, spin-polarised, 5 steps): 20 to 21 s each on 4 vCPUs (AMD EPYC).", "r²SCAN relaxation, 3 runs (spin-polarised): from 12 s (10 atoms, 192 k-points, 5 steps) to 16 s (5 atoms, 882 k-points, 4 steps) on 16 vCPUs (AMD EPYC), summing to 41 s.", "r²SCAN single point with band energies (10 atoms, 490 k-points, bands at 138 k-points, spin-polarised): 16 s on 16 vCPUs (AMD EPYC).", "Together these used 42 vCPU-minutes."]}}